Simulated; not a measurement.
{"formula": "C15H20O4", "space_group": "P2_1", "property": "Bader charges", "method": {"name": "r²SCAN+rVV10, with Bader's analysis of the density", "program": "our DFT code", "known_error": "In our tests on over 100 crystals, our DFT code's and VASP's mean charges of an element differed by 0.01 e in the median, and by about 0.3 e at most, in perchlorates, where our DFT code's match a calculation with all the electrons."}, "notes": ["Sites are numbered by element in the order of the structure's list, and are given only where an element's atoms differ by 0.05 e or more.", "A Bader charge is not an oxidation state: in a salt it's usually smaller, and in an alloy it also counts how the atoms share the space.", "Our own script averages the atoms' charges, and gives any maximum of the density on a bond between two like atoms of a non-metal or metalloid to those atoms.", "The remaining notes are on the crystal's structure and ground state.", "In a crystal of molecules, the gap in r²SCAN+rVV10 was typically 35 to 45% narrower than by G₀W₀ in our tests."], "values": {"mean_charges_e": {"C": 0.23, "H": 0.06, "O": -1.19}, "charges_of_unlike_sites_e": {"C1": 1.59, "C2": -0.01, "C3": 1.01, "C4": -0.02, "C5": -0.06, "C6": 0.01, "C7": 0.03, "C8": -0.02, "C9": 0.06, "C10": 0.04, "C11": -0.02, "C12": 0.0, "C13": 0.97, "C14": -0.03, "C15": -0.03, "H1": 0.03, "H2": 0.06, "H3": 0.06, "H4": 0.06, "H5": 0.06, "H6": 0.03, "H7": 0.04, "H8": 0.63, "H9": 0.03, "H10": 0.02, "H11": 0.02, "H12": 0.03, "H13": 0.03, "H14": 0.01, "H15": 0.06, "H16": 0.04, "H17": 0.01, "H18": 0.0, "H19": 0.02, "H20": 0.02, "O1": -1.12, "O2": -1.24, "O3": -1.19, "O4": -1.22}, "mean_basin_volumes_Å3": {"C": 7.9, "H": 6.3, "O": 17.2}}, "structure": {"cell": {"a": 7.321, "b": 12.657, "c": 8.013, "beta": 117.11}, "sites": [["C", "2a", 0.0059, 0, 0.1615], ["C", "2a", 0.0486, 0.391, 0.9095], ["C", "2a", 0.0478, 0.4065, 0.6192], ["C", "2a", 0.0697, 0.3592, 0.0957], ["C", "2a", 0.08, 0.336, 0.7821], ["C", "2a", 0.1547, 0.2271, 0.7828], ["C", "2a", 0.2397, 0.4111, 0.5932], ["C", "2a", 0.3017, 0.2979, 0.5767], ["C", "2a", 0.3515, 0.2288, 0.7547], ["C", "2a", 0.4013, 0.1157, 0.7151], ["C", "2a", 0.451, 0.0388, 0.8765], ["C", "2a", 0.424, 0.6145, 0.3396], ["C", "2a", 0.4756, 0.2933, 0.5268], ["C", "2a", 0.4688, 0.6852, 0.5098], ["C", "2a", 0.47, 0.7761, 0.0726], ["H", "2a", 0.0373, 0.1823, 0.6655], ["H", "2a", 0.0534, 0.8922, 0.879], ["H", "2a", 0.0704, 0.2735, 0.11], ["H", "2a", 0.1826, 0.1859, 0.9118], ["H", "2a", 0.1716, 0.2586, 0.461], ["H", "2a", 0.2134, 0.3908, 0.2056], ["H", "2a", 0.2043, 0.4557, 0.4656], ["H", "2a", 0.2366, 0.8695, 0.5314], ["H", "2a", 0.2635, 0.0865, 0.5943], ["H", "2a", 0.3276, 0.0331, 0.917], ["H", "2a", 0.279, 0.6379, 0.2208], ["H", "2a", 0.3621, 0.4525, 0.71], ["H", "2a", 0.339, 0.6894, 0.5418], ["H", "2a", 0.3295, 0.7787, 0.0881], ["H", "2a", 0.3981, 0.1528, 0.368], ["H", "2a", 0.4045, 0.5336, 0.3755], ["H", "2a", 0.4729, 0.9603, 0.8325], ["H", "2a", 0.4075, 0.5608, 0], ["H", "2a", 0.4383, 0.7297, 0.9475], ["H", "2a", 0.4968, 0.3563, 0.9541], ["O", "2a", 0.003, 0.5096, 0.6733], ["O", "2a", 0.0501, 0.0742, 0.0912], ["O", "2a", 0.1128, 0.8761, 0.5502], ["O", "2a", 0.4339, 0.8736, 0.4794]], "relaxed_in": "r²SCAN+rVV10", "starting_structure": "a measured one from the Crystallography Open Database"}, "ground_state": {"method": "r²SCAN+rVV10", "program": "our DFT code", "energy_above_hull_meV_per_atom": 131, "magnetic_order": "none"}, "notes_on_the_results": {"notes": ["The basins leave out 5% of the cell, where the density is under 0.001 electrons per bohr³.", "The remaining notes are on the crystal's structure and ground state.", "Its volume ends 7% smaller than in the measured structure from which it began. The calculation leaves out thermal and zero-point expansion."]}, "run_times": {"this_property": ["Our DFT code, r²SCAN+rVV10 single point with Bader charges (78 atoms, 60 k-points): 54 s on 16 vCPUs (Intel Xeon)."]}}